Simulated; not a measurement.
{"formula": "Mn2Pd6Au", "space_group": "Fmmm", "property": "magnetic moments under pressure", "method": {"name": "r²SCAN, from cells of slightly less and more volume with the shape and atoms relaxed, at 0 K", "program": "dft", "known_error": "In our tests of r²SCAN on three strongly magnetic metals, the net moment's fall with pressure was within 12% of the measured one in two of them, but three times too small in YFe₂, and in 29 crystals whose d ln m/d ln V was 1 or more, another meta-GGA found no magnetic order in half, and typically differed by a factor of two in the rest."}, "notes": ["The values leave out spin–orbit coupling.", "The remaining notes are on the crystal's structure and ground state.", "r²SCAN can give a metal moments that are too large, or that the real one lacks, and can choose the wrong order."], "values": {"log_moment_slope_with_log_volume": 0.34, "hydrostatic_bulk_modulus_GPa": 159}, "structure": {"cell": {"a": 4.012, "b": 11.347, "c": 11.969}, "sites": [["Mn", "8i", 0, 0, 0.3363], ["Pd", "8h", 0, 0.3328, 0], ["Pd", "16m", 0, 0.1622, 0.1702], ["Au", "4a", 0, 0, 0]], "relaxed_in": "r²SCAN", "starting_structure": "a calculated one from the Alexandria database"}, "ground_state": {"method": "r²SCAN", "program": "dft", "energy_above_hull_meV_per_atom": 14, "magnetic_order": "antiferromagnetic"}, "notes_on_the_results": {"notes": ["With 2% less and more volume (steps of 0.02 in ln V), and the shape and atoms relaxed, in the same magnetic order, the pressure changes by +3.35 and −3.01 GPa, which is a bulk modulus of 159 GPa. Each 1% of volume changes a by 0.41%, b by 0.18% and c by 0.40%.", "The integral of the spin density's size, which is 1.02 μB per atom, changes by −0.70% when squeezed and by +0.66% when stretched, so d ln m/d ln V is 0.34."]}, "run_times": {"this_property": ["r²SCAN relaxation in a fixed cell, 6 runs (9 atoms, 648 k-points, spin-polarised): from 26 s (1 step) to 2.2 min (3 steps) on 16 vCPUs, summing to 6.6 min."]}}